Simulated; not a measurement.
{"formula": "Pt2RhSb", "space_group": "Cmmm", "property": "Bader charges", "method": {"name": "r²SCAN, with Bader's analysis of the density", "program": "our DFT code", "known_error": "In our tests on over 100 crystals, our DFT code's and VASP's mean charges of an element differed by 0.01 e in the median, and by about 0.3 e at most, in perchlorates, where our DFT code's match a calculation with all the electrons."}, "notes": ["A Bader charge is not an oxidation state: in a salt it's usually smaller, and in an alloy it also counts how the atoms share the space.", "Our own script averages the atoms' charges, and gives any maximum of the density on a bond between two like atoms of a non-metal or metalloid to those atoms.", "Electrons between the atoms, as in an electride, count as an atom's unless the density has a maximum there.", "The values leave out spin–orbit coupling."], "caution": "The crystal's structure or ground state is in some doubt; see the notes after the results.", "structure": {"cell": {"a": 5.401, "b": 6.504, "c": 3.729}, "sites": [["Pt", "4e", 0.25, 0.25, 0], ["Rh", "2c", 0.5, 0, 0.5], ["Sb", "2d", 0, 0, 0.5]], "relaxed_in": "r²SCAN", "starting_structure": "a calculated one from the Alexandria database"}, "values": {"mean_charges_e": {"Pt": -0.48, "Rh": -0.01, "Sb": 0.98}, "mean_basin_volumes_Å3": {"Pt": 17.6, "Rh": 15.0, "Sb": 15.3}}, "ground_state": {"method": "r²SCAN", "program": "our DFT code", "energy_above_hull_meV_per_atom": 83, "magnetic_order": "none"}, "notes_on_the_results": {"notes": ["The remaining notes are on the crystal's structure and ground state.", "Started from a learned potential's guess instead, DFT relaxes the crystal into another form, with space group P4/mmm and 16.06 Å³ per atom, which is 19 meV per atom lower, and which the energy above the hull doesn't count."]}, "run_times": {"this_property": ["Our DFT code, r²SCAN single point with Bader charges (4 atoms, 3,168 k-points): 24 s on 4 vCPUs (AMD EPYC)."]}}